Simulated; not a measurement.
{"material": "amorphous InPrO₃ on GaN", "family": "amorphous insulators on GaN and silicon carbide", "design": {"channel": "GaN", "host": "In", "guest": "Pr", "share": 0.5, "nitrogen": 0}, "what": "one cell of amorphous InPrO₃", "formula": "In21Pr21O63", "method": "Quenched from the melt with the learned potential PET-MAD, which also gave the vibrations, and relaxed with its cell in r²SCAN (our DFT code). The gap with vibrations is from one snapshot, so its difference from the gap at rest is noisy. A gap is at Γ. It passes over one filled level for every 20 anions, and up to as many empty ones that are spread over fewer than ten atoms. The optical permittivity is from r²SCAN in VASP.", "check_against_measurements": {"summary": "Barriers for holes were compared with 18 photoemission values from three groups, mostly of simple oxides on GaN. A change of insulator within one group's values was 0.63 eV off, against 1.03 eV for predicting no change, but among the metal oxides alone it was hardly better than predicting no change. Barriers for electrons failed the same check (1.6 eV off, no better than no change), and oxynitrides, the interface's own dipole and the other properties are unchecked.", "properties": {"barrier for holes": {"bar": "missed, with an error in a change of 0.63 eV, where 0.5 was allowed and predicting no change gives 1.03", "least_change_taken_as_resolved": "0.65 eV"}}, "failed": {"barrier for electrons": "an error in a change of 1.63 eV, against a bar of 0.50 and 1.60 for predicting no change"}}, "known_limit": "Against 12 measured cases on GaN and SiC, ten of this method's conduction edges were within about 0.8 eV, as often high as low. MgO's was about 3 eV too low, and that of an oxide of Al and Ti 1.5 eV too high. So a change in the barrier for electrons between insulators was no better than predicting none. Where our DFT code holds a lanthanide's 4f shell in the core, it uses pslibrary's PAW files with an added f projector. That projector was set by agreement with VASP, so a repeat in VASP isn't wholly independent.", "caveats": ["The learned potential treated Pr as La. DFT has Pr with its 4f shell in the core, so the edges leave out any 4f levels.", "By our own rule, a cell is partly crystallised if its cations' strongest Bragg peak is over half a perfect crystal's. Glassy ones have 0.15 to 0.4 of it, and some lie between.", "The hybrid's gaps of these glasses can miss those of real films by about 2 eV either way. Silica's is 9.9 eV against a measured 8.9 (Afanas'ev and Stesmans, 2000), and MgO's barriers on GaN are 2.3 eV for holes and 0.1 for electrons, against a measured 1.2 and 2.8 (Supardan and colleagues, 2019)."], "quench_ps": 14.1, "partly_crystallised": false, "density_g_cm3": 6.44, "optical_permittivity_zz": 4.156, "gap_ev": {"r2scan": 2.472, "hse06": 3.424, "dielectric_dependent_pbe0": 4.068, "dielectric_dependent_pbe0_with_vibrations": 3.783}, "cations": {"In": {"anions_around": 5.333, "median_bond_angstrom": 2.157}, "Pr": {"anions_around": 6.571, "median_bond_angstrom": 2.449}}, "largest_force_left_ev_angstrom": 0.032, "structure_from_learned_potential": {"lattice_angstrom": [[11.91, 0.0, 0.0], [0.0, 11.91, 0.0], [0.0, 0.0, 11.91]], "sites_fractional": [["In", 0.0656, 0.7056, 0.1525], ["O", 0.3625, 0.3271, 0.8088], ["O", 0.9658, 0.1259, 0.3501], ["In", 0.8947, 0.1741, 0.6885], ["Pr", 0.3607, 0.4045, 0.2325], ["O", 0.2781, 0.1634, 0.5932], ["O", 0.5462, 0.3055, 0.5198], ["Pr", 0.2412, 0.4653, 0.9558], ["O", 0.5173, 0.8146, 0.5429], ["O", 0.9247, 0.3445, 0.2334], ["O", 0.1621, 0.3266, 0.2049], ["O", 0.3711, 0.1924, 0.214], ["O", 0.7375, 0.6761, 0.3646], ["O", 0.5514, 0.3818, 0.2485], ["Pr", 0.5413, 0.7202, 0.7065], ["In", 0.6204, 0.0858, 0.4719], ["Pr", 0.2437, 0.1688, 0.7871], ["O", 0.3378, 0.5585, 0.1087], ["In", 0.5969, 0.477, 0.5441], ["Pr", 0.843, 0.9871, 0.283], ["O", 0.446, 0.5492, 0.6334], ["In", 0.4552, 0.4676, 0.7856], ["In", 0.0305, 0.1992, 0.2], ["Pr", 0.776, 0.7932, 0.9204], ["O", 0.9645, 0.826, 0.2953], ["O", 0.1816, 0.8148, 0.0722], ["O", 0.6715, 0.9729, 0.9686], ["Pr", 0.7696, 0.1582, 0.9894], ["O", 0.1444, 0.0864, 0.1202], ["O", 0.1721, 0.6452, 0.2909], ["O", 0.3621, 0.3416, 0.0451], ["O", 0.7041, 0.6001, 0.63], ["In", 0.5729, 0.9121, 0.0971], ["In", 0.6341, 0.5362, 0.2885], ["O", 0.704, 0.1574, 0.3267], ["Pr", 0.1011, 0.1127, 0.4999], ["O", 0.3994, 0.8694, 0.7502], ["O", 0.1411, 0.9048, 0.5756], ["O", 0.7385, 0.4601, 0.4298], ["Pr", 0.3392, 0.8998, 0.542], ["In", 0.3615, 0.0337, 0.2932], ["O", 0.1603, 0.9806, 0.8503], ["In", 0.3819, 0.2582, 0.4984], ["In", 0.8263, 0.6098, 0.504], ["Pr", 0.8303, 0.286, 0.4041], ["Pr", 0.2894, 0.8001, 0.8923], ["O", 0.6051, 0.2082, 0.0721], ["In", 0.6138, 0.2333, 0.6715], ["O", 0.8664, 0.3538, 0.7004], ["O", 0.52, 0.6733, 0.2181], ["Pr", 0.5291, 0.6042, 0.0288], ["Pr", 0.329, 0.7349, 0.2024], ["In", 0.5557, 0.1981, 0.2357], ["In", 0.0195, 0.4092, 0.6254], ["O", 0.6656, 0.8661, 0.7577], ["O", 0.2955, 0.4078, 0.437], ["O", 0.9192, 0.1412, 0.858], ["O", 0.0707, 0.4664, 0.79], ["O", 0.0683, 0.2434, 0.6994], ["O", 0.9259, 0.7851, 0.068], ["O", 0.0789, 0.5707, 0.0227], ["O", 0.6236, 0.1873, 0.8391], ["O", 0.9547, 0.591, 0.2427], ["O", 0.9089, 0.0835, 0.115], ["O", 0.3868, 0.8611, 0.3401], ["O", 0.9112, 0.8709, 0.8124], ["O", 0.5642, 0.4329, 0.9278], ["O", 0.727, 0.5788, 0.1376], ["Pr", 0.7973, 0.9027, 0.6202], ["O", 0.3746, 0.6042, 0.8706], ["O", 0.2638, 0.7125, 0.5121], ["Pr", 0.0745, 0.7539, 0.4532], ["Pr", 0.5346, 0.0025, 0.8206], ["O", 0.1534, 0.2742, 0.9408], ["O", 0.9032, 0.7632, 0.5518], ["Pr", 0.7431, 0.4788, 0.8177], ["O", 0.5091, 0.5656, 0.416], ["O", 0.8651, 0.6072, 0.9004], ["O", 0.853, 0.3512, 0.9517], ["O", 0.3811, 0.121, 0.9361], ["O", 0.5438, 0.0733, 0.6334], ["O", 0.7128, 0.854, 0.1894], ["O", 0.9974, 0.5482, 0.511], ["In", 0.9994, 0.306, 0.8627], ["In", 0.8278, 0.7213, 0.2182], ["O", 0.5266, 0.0108, 0.2264], ["O", 0.451, 0.8116, 0.0233], ["Pr", 0.5804, 0.8038, 0.3645], ["O", 0.7168, 0.9435, 0.4409], ["In", 0.0273, 0.6259, 0.8586], ["O", 0.128, 0.7429, 0.793], ["In", 0.0592, 0.9002, 0.727], ["In", 0.4951, 0.2679, 0.9489], ["Pr", 0.0401, 0.9621, 0.0094], ["In", 0.2682, 0.1932, 0.0673], ["O", 0.6042, 0.4021, 0.707], ["O", 0.4646, 0.131, 0.4046], ["O", 0.0208, 0.3166, 0.4741], ["O", 0.6373, 0.6549, 0.8737], ["In", 0.3499, 0.5702, 0.4903], ["O", 0.7546, 0.1703, 0.577], ["O", 0.9552, 0.026, 0.6203], ["Pr", 0.0782, 0.4555, 0.3348], ["Pr", 0.892, 0.4846, 0.0871], ["O", 0.2274, 0.0216, 0.3963]]}, "structure_after_r2scan": {"lattice_angstrom": [[11.643, 0.221, -0.329], [0.221, 11.677, 0.363], [-0.329, 0.363, 12.122]], "sites_fractional": [["In", 0.0786, 0.6909, 0.1115], ["O", 0.343, 0.3302, 0.8075], ["O", 0.9665, 0.1314, 0.3707], ["In", 0.8896, 0.1703, 0.7029], ["Pr", 0.3674, 0.4301, 0.2294], ["O", 0.2896, 0.1275, 0.6111], ["O", 0.5257, 0.2746, 0.5072], ["Pr", 0.2397, 0.4723, 0.9325], ["O", 0.5288, 0.8159, 0.5432], ["O", 0.9342, 0.3517, 0.2452], ["O", 0.1658, 0.3292, 0.1911], ["O", 0.3885, 0.2159, 0.2401], ["O", 0.7369, 0.6949, 0.3627], ["O", 0.5556, 0.4613, 0.1809], ["Pr", 0.5301, 0.7092, 0.7075], ["In", 0.6173, 0.1051, 0.4772], ["Pr", 0.2442, 0.1585, 0.7971], ["O", 0.3295, 0.5882, 0.0801], ["In", 0.5822, 0.4661, 0.5267], ["Pr", 0.8505, 0.9942, 0.3041], ["O", 0.4397, 0.5474, 0.6081], ["In", 0.4426, 0.4579, 0.759], ["In", 0.057, 0.1916, 0.233], ["Pr", 0.7728, 0.7712, 0.9297], ["O", 0.9672, 0.8304, 0.3254], ["O", 0.1925, 0.8167, 0.0717], ["O", 0.6825, 0.9596, 0.9792], ["Pr", 0.7756, 0.1438, 0.9976], ["O", 0.1857, 0.0736, 0.1518], ["O", 0.234, 0.5933, 0.3002], ["O", 0.3685, 0.3551, 0.0452], ["O", 0.693, 0.5869, 0.6274], ["In", 0.5777, 0.8855, 0.1017], ["In", 0.6355, 0.5746, 0.2787], ["O", 0.6936, 0.1644, 0.326], ["Pr", 0.0915, 0.1191, 0.5299], ["O", 0.3954, 0.8697, 0.7435], ["O", 0.1335, 0.9154, 0.5754], ["O", 0.7274, 0.4676, 0.4248], ["Pr", 0.3435, 0.9102, 0.5484], ["In", 0.3279, 0.0425, 0.2849], ["O", 0.1593, 0.9711, 0.8564], ["In", 0.3531, 0.2221, 0.4715], ["In", 0.8154, 0.6123, 0.5101], ["Pr", 0.827, 0.2941, 0.3973], ["Pr", 0.2942, 0.7918, 0.8888], ["O", 0.6181, 0.2194, 0.0739], ["In", 0.611, 0.2202, 0.6751], ["O", 0.8735, 0.3529, 0.7229], ["O", 0.5293, 0.7288, 0.2047], ["Pr", 0.5241, 0.5871, 0.0182], ["Pr", 0.3309, 0.7399, 0.2093], ["In", 0.5544, 0.1642, 0.2148], ["In", 0.0182, 0.4083, 0.6305], ["O", 0.6622, 0.8466, 0.7731], ["O", 0.2841, 0.3938, 0.4285], ["O", 0.9256, 0.1291, 0.8735], ["O", 0.0702, 0.4695, 0.7852], ["O", 0.0682, 0.2279, 0.7015], ["O", 0.9381, 0.8099, 0.0726], ["O", 0.0741, 0.5656, 0.9995], ["O", 0.6176, 0.177, 0.8455], ["O", 0.9866, 0.6009, 0.2274], ["O", 0.9325, 0.0923, 0.1344], ["O", 0.3453, 0.872, 0.3447], ["O", 0.9182, 0.8177, 0.811], ["O", 0.5575, 0.4251, 0.9055], ["O", 0.747, 0.6211, 0.1266], ["Pr", 0.7761, 0.894, 0.632], ["O", 0.3778, 0.6014, 0.8463], ["O", 0.2635, 0.7186, 0.5191], ["Pr", 0.0679, 0.7514, 0.484], ["Pr", 0.5395, 0.9847, 0.8322], ["O", 0.1514, 0.2681, 0.9421], ["O", 0.8969, 0.7518, 0.5788], ["Pr", 0.7313, 0.4691, 0.8156], ["O", 0.4859, 0.5489, 0.3828], ["O", 0.863, 0.587, 0.9021], ["O", 0.8472, 0.3422, 0.9644], ["O", 0.3801, 0.1237, 0.9554], ["O", 0.5938, 0.0489, 0.6479], ["O", 0.7241, 0.8816, 0.208], ["O", 0.9964, 0.5503, 0.5068], ["In", 0.9907, 0.3096, 0.8708], ["In", 0.848, 0.7384, 0.2251], ["O", 0.4972, 0.9944, 0.2087], ["O", 0.4765, 0.8156, 0.9792], ["Pr", 0.5745, 0.8467, 0.3662], ["O", 0.7197, 0.9566, 0.4474], ["In", 0.0063, 0.6385, 0.8298], ["O", 0.1402, 0.7289, 0.7766], ["In", 0.0569, 0.8941, 0.732], ["In", 0.4916, 0.2652, 0.9471], ["Pr", 0.0544, 0.9772, 0.0236], ["In", 0.2688, 0.2146, 0.0799], ["O", 0.5951, 0.3895, 0.6896], ["O", 0.4484, 0.06, 0.4315], ["O", 0.0119, 0.3195, 0.4868], ["O", 0.6366, 0.6371, 0.871], ["In", 0.3296, 0.5707, 0.4646], ["O", 0.7602, 0.1999, 0.5734], ["O", 0.9364, 0.0158, 0.6422], ["Pr", 0.0886, 0.4465, 0.343], ["Pr", 0.8936, 0.484, 0.087], ["O", 0.2128, 0.1363, 0.3812]]}, "run_times": ["r²SCAN and HSE06 on the channel's crystal in our DFT code (4 atoms): 11 s on 16 vCPUs (Intel Xeon).", "melt, quench and vibrations of the glass with PET-MAD, 6 runs (105 atoms): 906 to 2,257 s each on 4 vCPUs (AMD EPYC, Intel Xeon).", "r²SCAN relaxation of the glass in our DFT code, 6 runs (105 atoms): 140 to 1,167 s each on 16 vCPUs (AMD EPYC, Intel Xeon).", "levels of the glass in our DFT code, once with HSE06 and twice with dielectric-dependent PBE0, 6 runs (105 atoms): 323 to 586 s each on 16 vCPUs (AMD EPYC, Intel Xeon).", "melt and quench of the insulator on the channel with PET-MAD, 10 runs (287 atoms): 722 to 1,549 s each on 16 vCPUs (AMD EPYC, Intel Xeon).", "r²SCAN relaxation of the stack in our DFT code, 10 runs (377 atoms): 422 to 838 s each on 16 vCPUs (AMD EPYC, Intel Xeon)."]}